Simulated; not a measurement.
{"fragment": "NiCl", "formula": "NiCl", "covered_by": "CH3CH(CH2)CH3*, 3 in the cell, or 3.2 a nm²", "abbreviations": {"CH3CH(CH2)CH3": "isobutyl, C4H9"}, "face": "NiAl(110)", "about": "Part of a network of reactions for the thermal atomic layer deposition of NiAl on itself. The slab was cut from the crystal at rev-vdW-DF2's lattice (a = 2.881 Å), and is 6.2 Å thick, with its lowest 50% of atoms held and Al and Ni outermost. In rev-vdW-DF2 it had the lowest surface energy of 8 endings of 5 low-index faces that aren't polar, each in its smallest cell, at chemical potentials midway between those of the film's equilibria with its two neighbouring solids. In rev-vdW-DF2's tests of this slab with Cl, CO and an adatom, a finer k-mesh than the energies' moved an energy of adsorption by up to 0.02 eV (1.2%), a wider cell (where the site was the same) by 0.01 eV (1.1%), and more held layers by 0.04 eV (2.9%), where the percentages are of those energies' mean size.", "method": "Plane-wave PAW DFT in our DFT code. rev-vdW-DF2 made the structures and vibrations, from starts that learned potentials proposed, and r²SCAN+rVV10, optB88-vdW and RPBE are single points on those structures. optB88-vdW is close kin to rev-vdW-DF2, so their agreement shows little. RPBE has no dispersion, so it binds large fragments too weakly, to the slab and to each other. A star marks what is adsorbed. Energies are electronic, with no zero-point energy unless they say so. PET-MAD ran with D3 dispersion. The slab is Al32Ni32, with its lowest 32 atoms held, in a cell of 0.94 nm² by 25 Å, with a dipole correction. Its k-mesh is 2×2 shifted for structures and 3×3 for energies, which are extrapolated from a Gaussian smearing of 0.2 eV. Each energy had a search for lower electronic states. rev-vdW-DF2's also tested for a magnet, and the other methods have spin only where it found one. In a bond or a structure the slab's atoms are marked (s) and the layer's (l), and z is from the slab's highest atom under the layer alone. Atoms count as bonded within 1.22 times the sum of their covalent radii plus 0.1 Å, and hollows of different stacking aren't told apart. Wavenumbers are with the slab held still, so by the reduced mass the stretch of a bond to one of its atoms is too low, by up to about half where that atom is much the lighter. The layer is held still too, so the stretch of a heavy atom's bond to one of its light atoms can be several times too low. The layer's copies are spectators, and whatever the equation names is added to them. Every structure has that same count, which stay whole on the slab but are arranged anew, and its energy is taken against the layer alone, as its own search arranged it, which needn't be the lowest way. What is added can squeeze the spectators into the rest of a small cell, which can cost more than on a wide face at this coverage. Only a metal atom that is added, bare or in a complex, may bond to spectators, and not if one of its ligands is their like. Any other bond to one counts as another species, and so as another step. Whether such a layer would form, or last at a process's temperature, isn't tested here.", "the_layer_alone_in_rev-vdW-DF2": {"copies_by_their_bonds": {"C to 1 Al": 2, "C to 1 Al and 1 Ni": 1}}, "known_errors": ["Against 9 binding energies of H, O and small molecules on Ru, Rh and Ir, derived from measurements, the mean absolute error was 0.33 eV (29% of the mean size) in rev-vdW-DF2, 0.49 (43%) in r²SCAN+rVV10, 0.33 (29%) in optB88-vdW and 0.29 (25%) in RPBE. In rev-vdW-DF2, all of them were too strong. RPBE's error is mostly that of NH₃ and two alkanes, which it binds too weakly or not at all. In rev-vdW-DF2, 7 differences between them of over 0.2 eV (0.61 on average) were 25% off, and 100% had the right sign. So rev-vdW-DF2 missed our pass mark (0.2 eV and 25%, with differences under 50% off and 85% right in sign). Trends between faces are barely tested. No measured case had a halogen, a precursor or a large ligand, or was on Mo or a compound.", "In all 26 whole reactions that were checked against tabulated enthalpies (of metal halides, carbonyls and RuO₄), all four methods put the way from the gaseous precursor to the film too far uphill, by a mean 1.6 to 1.9 eV a molecule (47% to 57% of the mean size). Their spread doesn't show this error, and how it's shared among the steps is unknown.", "That check is of clean faces. Among spectators only two values were checked, water's binding among O on Ru and CO's barrier to burning among O on Rh (with 0.44 of a layer, against the measured 0.5), and the mean absolute error was 0.18 eV (20% of the mean size) in rev-vdW-DF2, 0.33 (37%) in r²SCAN+rVV10, 0.18 (21%) in optB88-vdW and 0.27 (30%) in RPBE. These are too few for a pass.", "A lower arrangement may exist. A fragment that is no step's reactant has seldom had such a start.", "Of 161 random states and tops on covered faces, a search twice as long from another seed found one lower by over 0.1 eV for 29 (18%), by 1.12 eV at most, and only a higher one for 25. It found one for 1 of the 2 that had none.", "In 14 random cases with no spin in the narrower cells, VASP's r²SCAN+rVV10 gave the saddles' heights over their two ends within 0.008 eV of this program's on average (1.0% of their mean size), and 0.04 eV at worst."], "search": "The learned potential PET-MAD relaxed 72 starts, and then 32 changes to the lowest. Another learned potential relaxed the lowest again. DFT relaxed 5 of the proposed structures.", "reaction": "Ni(solid) + HCl(g) → NiCl* + 0.5 H2(g)", "its_energy_eV": {"covered": {"rev-vdW-DF2": -0.69, "r²SCAN+rVV10": -0.64, "optB88-vdW": -0.81, "RPBE": -0.13, "range": "0.68 eV, 120% of their mean size (0.17 eV without RPBE)", "signs": "agree"}, "clean": {"rev-vdW-DF2": -0.48, "r²SCAN+rVV10": -0.39, "optB88-vdW": -0.59, "RPBE": -0.21}}, "rise_from_the_clean_face_eV": {"rev-vdW-DF2": -0.2, "r²SCAN+rVV10": -0.25, "optB88-vdW": -0.22, "RPBE": 0.09, "range": "0.34 eV, 179% of their mean size (0.05 eV without RPBE)", "signs": "differ, but only by RPBE's"}, "in_rev-vdW-DF2": {"bonded": "Ni to 2 Al and 2 Ni", "bonded_on_the_clean_face": "Ni to 2 Al and 2 Ni; Cl to 1 Al", "bonds_to_the_slab_Å": {"Ni1–Ni(s)": [2.35, 2.36], "Ni1–Al(s)": [2.41, 2.56]}, "own_bonds_Å": {"Ni1–Cl2": 2.1}, "bader_charge_e": -0.88, "bader_charges_e": {"Ni1": -0.32, "Cl2": -0.55}, "work_function_eV": {"the_layer_alone": 4.07, "with_it": 4.6}, "wavenumbers_cm-1": "35 73 105 144 161 381", "to_the_nearest_spectators_Å": ["Ni1–H(l) 2.73", "Cl2–H(l) 3.14", "Cl2–C(l) 3.66"], "structure_Å": "Ni1 0.00 0.00 1.42; Cl2 -0.65 0.59 3.32; Al(s) -1.54 1.07 -0.09; Al(s) 1.68 -1.20 -0.08; Ni(s) 1.02 1.24 -0.29; Ni(s) -0.84 -1.39 -0.30; H(l) 2.33 -0.01 2.85; H(l) -3.06 2.60 3.47; C(l) 1.65 3.39 3.81"}, "run_times": ["a search for a fragment's layers with the learned potential PET-MAD (168 atoms): 4,151 s on 16 vCPUs (AMD EPYC).", "anneals by molecular dynamics, and relaxations with a learned potential, and not DFT (103 atoms): 85 s on one shared H100.", "relaxations with a learned potential, and not DFT, 2 runs (103 to 105 atoms): 2 to 3 s each on one shared H100.", "rev-vdW-DF2 relaxation of a slab in our DFT code, 10 runs (103 to 105 atoms): 50 to 411 s each on 16 vCPUs (AMD EPYC, Intel Xeon).", "rev-vdW-DF2 single point on a slab in our DFT code, with a search for lower electronic states, 4 runs (103 to 105 atoms): 19 to 790 s each on 16 vCPUs (AMD EPYC, Intel Xeon).", "a search for a fragment's poses with the learned potential PET-MAD (66 atoms): 94 s on 16 vCPUs (AMD EPYC).", "a search for a fragment's poses among spectators with the learned potential PET-MAD (105 atoms): 430 s on 16 vCPUs (AMD EPYC).", "r²SCAN+rVV10 single point on a slab in our DFT code, with a search for lower electronic states, 2 runs (103 to 105 atoms): 140 to 160 s each on 16 vCPUs (AMD EPYC, Intel Xeon).", "optB88-vdW single point on a slab in our DFT code, with a search for lower electronic states, 2 runs (103 to 105 atoms): 35 to 43 s each on 16 vCPUs (AMD EPYC).", "RPBE single point on a slab in our DFT code, with a search for lower electronic states, 2 runs (103 to 105 atoms): 22 to 25 s each on 16 vCPUs (AMD EPYC).", "rev-vdW-DF2 force constants of an adsorbate by finite differences in our DFT code (105 atoms): 169 s on 16 vCPUs (Intel Xeon)."]}